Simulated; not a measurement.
{"formula": "AgIn8", "space_group": "I4/mmm", "property": "relaxed structure and formation energy", "method": {"name": "r²SCAN", "program": "dft", "known_error": "On alloys and other crystals with few anions or none in our tests, it missed measured formation enthalpies by 0.05 eV per atom and volumes by 1.5% on average. Its competing phases and elements may have used any of our builds. Put on one zero, their energies agreed within 0.13 meV per atom in nine of ten, but about one magnetic run in fifty ended in another state."}, "notes": ["A learned potential took the relaxation's first steps, and DFT finished it. No distortion of lower symmetry was looked for, except any that an order of spins or orbitals brings, so the crystal may be unstable against one.", "The hull is built from a list of measured and predicted phases of these elements, in the same method. Most of those were relaxed by a learned potential and then loosely by DFT, which in a few left the potential's cell as it was.", "In our tests the cohesive energies of 22 transition metals missed by 0.4 eV per atom on average, and a compound carries its elements' errors in proportion.", "The states at the Fermi level are averaged over about 0.1 eV.", "A label such as In1 counts that element's sites, in the structure's order.", "The formation energy is relative to fcc Ag and tetragonal In.", "Our list of phases has no other structure of this formula, so none was compared."], "values": {"formation_energy_eV_per_atom": 0.021, "energy_above_hull_meV_per_atom": 55, "cohesive_energy_eV_per_atom": 2.43, "band_gap_eV": 0.0, "states_at_fermi_level_per_eV_per_atom": 0.43, "unenhanced_sommerfeld_coefficient_mJ_per_K2_per_mol_of_atoms": 1.02, "density_g_per_cm3": 7.6, "volume_Å3_per_atom": 24.9, "magnetic_order": "none", "dimensions_of_bonding": 3, "is_polar": false, "nearest_neighbours_Å": {"In–In": 3.16, "Ag–In": 3.22}, "neighbours": {"Ag": "12 In (8 at 3.22 and 4 at 3.23 Å) [cuboctahedron]", "In1": "10 In at 3.16 to 3.40 Å and 2 Ag at 3.22 Å [cuboctahedron]", "In2": "1 Ag at 3.23 Å and 11 In at 3.25 to 3.38 Å [cuboctahedron]"}, "lowest_mixture_of_other_formulas": [{"formula": "In", "space_group": "Cmce", "share_of_atoms": 0.667, "formation_energy_eV_per_atom": -0.019, "lies_below_the_elements_reference": true, "structure_is_by_analogy": true}, {"formula": "AgIn2", "space_group": "Fm-3m", "share_of_atoms": 0.333, "formation_energy_eV_per_atom": -0.066, "structure_is_by_analogy": true}], "energy_above_that_mixture_meV_per_atom": 55}, "structure": {"cell": {"a": 9.832, "c": 4.637}, "sites": [["Ag", "2a", 0, 0, 0], ["In", "8h", 0.3395, 0.3395, 0], ["In", "8i", 0.3284, 0, 0]], "relaxed_in": "r²SCAN", "before_relaxation": {"source": "a calculated one from the Alexandria database", "space_group": "I4/mmm", "cell": {"a": 10.088, "c": 4.56}, "sites": [["Ag", "2a", 0, 0, 0], ["In", "8h", 0.34, 0.34, 0], ["In", "8i", 0.3274, 0, 0]]}}, "notes_on_the_results": {"notes": ["The AgIn₂ in the mixture lies 19 meV per atom below a measured form, which is in space group I4/mcm (COD 1509415).", "The relaxed crystal is itself among the listed phases, one from Alexandria.", "No moments survive from a start with parallel spins."]}, "run_times": {"relaxation_and_ground_state": ["The learned potential PET-MAD, first guess at the structure, which DFT may not use (9 atoms): 9 s on 4 vCPUs (Intel Xeon).", "r²SCAN single point, 4 runs (9 atoms): from 6 s (160 k-points, light settings) to 15 s (375 k-points) on 4 vCPUs (AMD EPYC), summing to 41 s.", "r²SCAN relaxation (9 atoms, 160 k-points, 7 steps): 24 s on 4 vCPUs (AMD EPYC).", "r²SCAN relaxation (9 atoms, 375 k-points, 7 steps): 12 s on 16 vCPUs (AMD EPYC).", "r²SCAN single point with band energies (9 atoms, 192 k-points, bands at 129 k-points): 11 s on 16 vCPUs (AMD EPYC).", "Together these used 11 vCPU-minutes."]}}